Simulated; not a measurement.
{"formula": "CrVO4", "space_group": "C2/m", "property": "surface energy and band edges", "of": {"face": "(1 1 0)", "termination": "O, with O at 0.21 Å and Cr at 0.46 Å beneath it as cut"}, "method": {"name": "r²SCAN+U (U = 1 eV on Cr and 1 eV on V) on a slab, with HSE06 for the band edges that are marked so", "program": "dft", "known_error": "Magnets with a gap are untested, and on ten faces of other crystals ionisation energies were on average 0.8 eV too low in r²SCAN and 0.4 eV off in HSE06, and up to 1.7 and 1.1 too low. No slab in those tests had a U."}, "notes": ["The slab was started in the crystal's magnetic order, and no other was tried at the face.", "The band edges are the crystal's own, and leave out the face's states in the gap.", "The moments are sizes, for each element's outermost atoms, however deep those lie. Each is within a sphere whose radius is about 0.4 of its atom's shortest bond, so a change in that bond at the face changes the value by that alone.", "The cut breaks 9.1 Cr–O (2.00 to 2.06 Å) bonds per nm², for the two new faces together.", "With a U, the d or f electrons at a face may have several states, and no other was sought.", "The slab is bare and stoichiometric. A learned potential (PET-OMat) chose its cut and starting positions, from which r²SCAN+U relaxed it, with its middle held. A reconstruction may have been missed.", "The remaining notes are on the crystal's structure and ground state.", "A real form can lie above another if it is made at high pressure or temperature. DFT can also misrank two forms, as r²SCAN puts rutile above anatase, and hcp Co above bcc.", "In our tests on oxides, the gap in r²SCAN with a U missed measured ones by 0.5 eV on average, and was about as often too wide as too narrow.", "r²SCAN+U can choose the wrong magnetic order, or give one to a crystal that really has none."], "values": {"surface_energy_J_per_m2": 0.66, "ionisation_energy_eV": 6.55, "electron_affinity_eV": 4.15, "ionisation_energy_hse06_eV": 7.49, "electron_affinity_hse06_eV": 3.78, "gap_at_face_eV": 2.22, "filled_surface_states_above_valence_top_eV": 0.19, "tensile_surface_stress_averaged_over_directions_N_per_m": 1.6, "outer_atoms_move_out_from_slab_middle_A": {"O": -0.15}, "moment_within_spheres_of_topmost_atoms_μB": {"Cr": 2.26}, "their_moment_within_spheres_in_the_crystal_μB": {"Cr": 2.34}}, "structure": {"cell": {"a": 9.802, "b": 8.846, "c": 6.821, "beta": 107.36}, "sites": [["Cr", "4g", 0, 0.1796, 0], ["Cr", "4i", 0.2024, 0, 0.3575], ["V", "4h", 0, 0.2514, 0.5], ["V", "4i", 0.2743, 0, 0.8986], ["O", "4i", 0.1395, 0, 0.0408], ["O", "4i", 0.2069, 0, 0.6401], ["O", "8j", 0.0456, 0.153, 0.2996], ["O", "8j", 0.1347, 0.3402, 0.0274], ["O", "8j", 0.1447, 0.3535, 0.6107]], "relaxed_in": "r²SCAN+U (U = 1 eV on Cr and 1 eV on V)", "starting_structure": "a measured one from the Crystallography Open Database", "slab": {"atoms": 144, "thickness_A": 19.3, "surface_cell": {"a": 6.6, "b": 13.64, "gamma": 102.8}}}, "ground_state": {"method": "r²SCAN+U", "program": "dft", "energy_above_hull_meV_per_atom": 12, "magnetic_order": "antiferromagnetic"}, "notes_on_the_results": {"notes": ["The remaining notes are on the crystal's structure and ground state.", "The crystal lies 12 meV per atom above another structure of this formula, a measured one (COD 1537316) in space group Cmcm."]}, "run_times": {"this_property": ["The learned potential PET-OMat, first guess at the structure, which DFT may not use (48 atoms): 8 s on 4 vCPUs (AMD EPYC).", "The learned potential PET-OMat, screening and relaxations of candidate slabs, 5 runs: from 8 s (at most 96 atoms) to 26 min (at most 200 atoms, 8 faces) on 16 vCPUs, summing to 42 min.", "r²SCAN+U relaxation in a fixed cell, 5 runs (spin-polarised, cell with vacuum): from 1.8 min (96 atoms, 6 k-points, 4 steps) to 9.2 min (240 atoms, 4 k-points, 5 steps) on 16 vCPUs (Intel Xeon), summing to 20 min.", "r²SCAN+U relaxation in a fixed cell (48 atoms, 9 k-points, spin-polarised, cell with vacuum, 5 steps): 5 s on one H100 GPU.", "r²SCAN+U single point (96 atoms, 8 k-points, spin-polarised, cell with vacuum): 6 s on one H100 GPU.", "r²SCAN+U single point (48 atoms, 32 k-points, spin-polarised): 1.8 min on 4 vCPUs (Intel Xeon Platinum 8375C).", "r²SCAN+U single point, 11 runs (spin-polarised): from 18 s (48 atoms, 4 k-points, cell with vacuum) to 7.4 min (240 atoms, 6 k-points, cell with vacuum) on 16 vCPUs, summing to 26 min.", "r²SCAN+U single point with band energies, 4 runs (spin-polarised): from 18 s (48 atoms, 16 k-points, bands at 1 k-point) to 15 min (240 atoms, 6 k-points, bands at 14 k-points, cell with vacuum) on 16 vCPUs (Intel Xeon), summing to 24 min.", "HSE06 single point with band energies (48 atoms, 16 k-points, bands at 1 k-point, spin-polarised): 70 s on 32 vCPUs (AMD EPYC).", "HSE06 single point, 3 runs (spin-polarised, cell with vacuum): from 88 s (48 atoms, 4 k-points) to 11 min (144 atoms, 2 k-points) on 16 vCPUs (Intel Xeon), summing to 17 min.", "Together these used 35 vCPU-hours and 11 s of an H100.", "These runs were for 3 cuts of its faces together."]}}